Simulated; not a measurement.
{"formula": "V5O9", "space_group": "P-1", "property": "electric field gradients and quadrupole couplings", "method": {"name": "r²SCAN+U (U = 1 eV on V)", "program": "dft", "known_error": "In our tests on 74 crystals, none a known magnet or with a U, 83 quadrupole couplings lay typically 10% from the measured ones, but small ones can be far off, and in four salts with nearly degenerate d orbitals Fe's Mössbauer splittings were mostly 1.6 to 3 times too large."}, "notes": ["The gradients are for atoms at rest. Vzz is the tensor's principal value of largest size. A coupling is the size of eQVzz/h, for the isotope's tabulated quadrupole moment Q (Stone, IAEA, INDC(NDS)-0833, 2021). A site's number counts its element's sites in the structure's order.", "The gradients are those of the magnetic state, whose order, uneven filling of the orbitals or slight distortion can give a site a gradient or an asymmetry that the structure's symmetry forbids. Where it makes a site's atoms differ, the largest is given. An NQR line leaves out the hyperfine field of that order, which would split it.", "The remaining notes are on the crystal's structure and ground state.", "r²SCAN+U can choose the wrong magnetic order, or give one to a crystal that really has none."], "caution": "Some of these results are doubtful; see the notes after them.", "values": {"sites": {"V1": {"Vzz_1e21_V_per_m2": -5.87, "asymmetry": 0.44, "Vzz_axis": "at 56° to its shortest bond (to O)", "isotope": "51V", "quadrupole_coupling_size_MHz": 7.38, "highest_NQR_line_MHz": 1.55}, "V2": {"Vzz_1e21_V_per_m2": -4.01, "asymmetry": 0.89, "Vzz_axis": "at 78° to its shortest bond (to O)", "isotope": "51V", "quadrupole_coupling_size_MHz": 5.04, "highest_NQR_line_MHz": 0.987}, "V3": {"Vzz_1e21_V_per_m2": 6.52, "asymmetry": 0.19, "Vzz_axis": "towards a neighbouring O", "isotope": "51V", "quadrupole_coupling_size_MHz": 8.2, "highest_NQR_line_MHz": 1.75}, "V4": {"Vzz_1e21_V_per_m2": 3.97, "asymmetry": 0.17, "Vzz_axis": "towards a neighbouring O", "isotope": "51V", "quadrupole_coupling_size_MHz": 4.99, "highest_NQR_line_MHz": 1.07}, "V5": {"Vzz_1e21_V_per_m2": 7.46, "asymmetry": 0.29, "Vzz_axis": "towards a neighbouring O", "isotope": "51V", "quadrupole_coupling_size_MHz": 9.38, "highest_NQR_line_MHz": 1.99}, "V6": {"Vzz_1e21_V_per_m2": -5.5, "asymmetry": 0.19, "Vzz_axis": "at 70° to its shortest bond (to O)", "isotope": "51V", "quadrupole_coupling_size_MHz": 6.91, "highest_NQR_line_MHz": 1.48}, "O1": {"Vzz_1e21_V_per_m2": -1.72, "asymmetry": 0.27, "isotope": "17O", "quadrupole_coupling_size_MHz": 1.07, "highest_NQR_line_MHz": 0.315}, "O2": {"Vzz_1e21_V_per_m2": -2.16, "asymmetry": 0.36, "isotope": "17O", "quadrupole_coupling_size_MHz": 1.33, "highest_NQR_line_MHz": 0.391}, "O3": {"Vzz_1e21_V_per_m2": 2.26, "asymmetry": 0.47, "isotope": "17O", "quadrupole_coupling_size_MHz": 1.4, "highest_NQR_line_MHz": 0.403}, "O4": {"Vzz_1e21_V_per_m2": -2.19, "asymmetry": 1.0, "isotope": "17O", "quadrupole_coupling_size_MHz": 1.35, "highest_NQR_line_MHz": 0.358}, "O5": {"Vzz_1e21_V_per_m2": -3.29, "asymmetry": 0.67, "isotope": "17O", "quadrupole_coupling_size_MHz": 2.04, "highest_NQR_line_MHz": 0.569}, "O6": {"Vzz_1e21_V_per_m2": 3.54, "asymmetry": 0.84, "isotope": "17O", "quadrupole_coupling_size_MHz": 2.19, "highest_NQR_line_MHz": 0.595}, "O7": {"Vzz_1e21_V_per_m2": -2.06, "asymmetry": 0.87, "isotope": "17O", "quadrupole_coupling_size_MHz": 1.27, "highest_NQR_line_MHz": 0.345}, "O8": {"Vzz_1e21_V_per_m2": -3.59, "asymmetry": 0.49, "isotope": "17O", "quadrupole_coupling_size_MHz": 2.22, "highest_NQR_line_MHz": 0.639}, "O9": {"Vzz_1e21_V_per_m2": -3.14, "asymmetry": 0.97, "isotope": "17O", "quadrupole_coupling_size_MHz": 1.94, "highest_NQR_line_MHz": 0.517}}}, "structure": {"cell": {"a": 5.5, "b": 6.962, "c": 8.404, "alpha": 70.55, "beta": 74.75, "gamma": 71.83}, "sites": [["V", "1a", 0, 0, 0], ["V", "1c", 0, 0.5, 0], ["V", "2i", 0.2659, 0.1833, 0.5754], ["V", "2i", 0.2782, 0.6776, 0.5833], ["V", "2i", 0.3599, 0.6634, 0.1963], ["V", "2i", 0.3593, 0.145, 0.2124], ["O", "2i", 0.0282, 0.688, 0.756], ["O", "2i", 0.0636, 0.7021, 0.4194], ["O", "2i", 0.0907, 0.696, 0.0788], ["O", "2i", 0.2526, 0.9631, 0.136], ["O", "2i", 0.2873, 0.996, 0.7943], ["O", "2i", 0.3113, 0.9643, 0.4647], ["O", "2i", 0.3719, 0.3498, 0.9772], ["O", "2i", 0.4086, 0.3488, 0.3269], ["O", "2i", 0.4189, 0.3678, 0.633]], "relaxed_in": "r²SCAN+U (U = 1 eV on V)", "starting_structure": "a measured one from the Crystallography Open Database"}, "ground_state": {"method": "r²SCAN+U", "program": "dft", "energy_above_hull_meV_per_atom": 1, "magnetic_order": "ferromagnetic"}, "notes_on_the_results": {"notes": ["By Löwdin's projections, V1's d orbitals hold 3.19 electrons, and dxy + dx²−y² − (dxz + dyz)/2 − dz² is −0.37, with z along the axis of Vzz; V3's d orbitals hold 3.19 electrons, and dxy + dx²−y² − (dxz + dyz)/2 − dz² is +0.48, with z along the axis of Vzz; V5's d orbitals hold 3.22 electrons, and dxy + dx²−y² − (dxz + dyz)/2 − dz² is +0.45, with z along the axis of Vzz. These counts move charge from anions to cations, so they compare only between sites with like neighbours, and to about 0.03 electron. A positive imbalance makes Vzz more positive, but uneven p orbitals, which aren't counted, often outweigh it.", "At O1, O2, O3, O4, O5, O6, O7, O8 and O9, a coarser mesh of k-points may change the gradient by up to a quarter, or by 0.04 × 10²¹ V/m² where it is small.", "Where the asymmetry is near 1, Vzz's sign and axis say little.", "The remaining notes are on the crystal's structure and ground state.", "The electrons with a U may settle in several states, and this is the lowest that a search found in this cell.", "The crystal comes out as a metal with its U, which suits insulators: a U favours moments, and an order of charges or orbitals that would open a gap can be missed."]}, "run_times": {"this_property": ["r²SCAN+U single point with electric field gradients, 2 runs (28 atoms, spin-polarised): 63 s (192 k-points) and 2.0 min (384 k-points) on 16 vCPUs (AMD EPYC).", "r²SCAN+U single point (28 atoms, 336 k-points, spin-polarised): 2.1 min on 16 vCPUs (AMD EPYC).", "Together these used 82 vCPU-minutes."]}}